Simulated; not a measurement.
{"formula": "CsRbSnTeS2", "space_group": "C2/m", "property": "effective masses", "method": {"name": "r²SCAN+rVV10 without spin–orbit coupling or phonons, as the bare bands' conductivity masses, averaged over each edge's carriers at 300 K", "program": "The DFT code and BoltzTraP2 26.3.1", "known_error": "In our tests against HSE06 with spin–orbit coupling, r²SCAN's mean masses were 8% off for the electrons of 12 semiconductors and 13% off for the holes of nine, which were mostly too light."}, "notes": ["A carrier's mass is the harmonic mean over directions.", "The distance to the next band is the least at one k-point, among the states within 0.1 eV of the edge.", "Spin–orbit coupling on its heavy atoms can change the masses markedly.", "Coordinates of k are in the reciprocal axes of the conventional cell.", "The remaining notes are on the crystal's structure and ground state.", "The gap in r²SCAN+rVV10 is typically 20 to 30% too narrow, by our tests."], "structure": {"cell": {"a": 14.398, "b": 7.273, "c": 10.6, "beta": 126.8}, "sites": [["Cs", "4i", 0.2262, 0, 0.8568], ["Rb", "4i", 0.4272, 0, 0.6357], ["Sn", "4i", 0.123, 0, 0.19], ["Te", "4i", 0.1076, 0, 0.4294], ["S", "4g", 0, 0.2496, 0], ["S", "4i", 0.305, 0, 0.2403]], "relaxed_in": "r²SCAN+rVV10", "starting_structure": "a calculated one from the Open Quantum Materials Database"}, "values": {"electron_mass_mₑ": 0.79, "electron_masses_by_direction_mₑ": {"at 19° from c": 0.51, "along b": 0.76, "at 19° from the normal to the bc plane": 1.9}, "electron_density_of_states_mass_mₑ": 0.75, "effective_density_of_conduction_states_at_300_K_per_cm3": 1.6e+19, "conduction_bottom_at": "Γ", "distance_to_the_next_conduction_band_eV": 0.23, "hole_mass_mₑ": 1.5, "hole_masses_by_direction_mₑ": {"along b": 0.89, "at 8° from c": 1.8, "at 8° from the normal to the bc plane": 3.0}, "hole_density_of_states_mass_mₑ": 1.6, "effective_density_of_valence_states_at_300_K_per_cm3": 4.9e+19, "valence_top_at": "zone-boundary point k = (1, 0, 0)", "distance_to_the_next_valence_band_eV": 0.17}, "ground_state": {"method": "r²SCAN+rVV10", "program": "dft", "energy_above_hull_meV_per_atom": 1, "magnetic_order": "none"}, "run_times": {"this_property": ["r²SCAN+rVV10 single point with band energies, 6 runs (12 atoms, 24 k-points): from 6 s (bands at 37 k-points) to 29 s (bands at 320 k-points) on 16 vCPUs, summing to 2.1 min.", "BoltzTraP2, band interpolation and Boltzmann transport (12 atoms, 6 bands, 628 irreducible k-points): 19 s on 4 vCPUs (AMD EPYC).", "Together these used 35 vCPU-minutes."]}}